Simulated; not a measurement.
{"film": "amorphous In–Ga–Zn oxide (In:Ga:Zn = 5:1:3)", "defect": "one added H", "method": "Plane-wave PAW DFT in VASP 6.6.1, with the potentials In_d, Ga_d_GW, Zn, O and H, at 450 eV, in a periodic amorphous cell of about 72 metal atoms, made self-consistent at the one k-point (¼, ¼, ¼). Each run begins with a rough one in PBEsol, which in a charged cell gives a BRMIX warning, as it starts from neutral atoms. Every run is a single point at a structure that r²SCAN relaxed in our DFT code, in a cell that a learned potential had quenched. A defect's structure is a minimum from a search about one site. It needn't be the lowest there, nor its charge the stable one. The cell has one defect for about 100 O, and a uniform background cancels any charge. Its O are matched to the perfect film's by the least movement, which also names any vacant site, and a distance from the defect is from the nearest of that site and its H. r²SCAN and LAK are meta-GGAs, and HSE06 is a screened hybrid. A quadrupole coupling, as NMR sees it, is C_Q = eQV_zz/h, where V_zz is the largest principal value in size of the electric field gradient at the nucleus, with the atoms at rest and no spin. η is that tensor's asymmetry, from 0 to 1, and near 1 the sign of C_Q means little. Q is 2.85783 for ²H, −25.58 for ¹⁷O, 772 for ¹¹⁵In, 107 for ⁷¹Ga and 122 for ⁶⁷Zn, in mb (Pyykkö, Mol. Phys. 116, 1328, 2018), the last good to 8%. The cores are frozen, so their polarisation is left out. The atoms described are any H, any hydroxyl's O, the nearest metal to any H on metal and, where electrons are trapped, the nearby metal or pair of metals whose spheres gain most s electrons in r²SCAN. Beside an H, those must also match the metals that hold the electrons in our DFT code. If that leaves no O or no metal, the most changed one is added, which is that within 4 Å whose 1s level the defect moves most, up or down. In, Ga and Zn count as bonded to O within 2.65, 2.35 and 2.5 Å, and to H within 2.45, 2.2 and 2.25, and H to O within 1.3.", "film's_making": "The film is modelled by 6 cubic, periodic and stoichiometric cells of 168 atoms, with no surface and no hydrogen of their own. A learned potential cooled each from a melt, at 10 K/ps from 1,900 to 700 K, at no pressure. 2 more of this film's cells were dropped for beginning to crystallise. r²SCAN relaxed the cells to zero pressure, though a cube keeps a shear stress of about 1 GPa, and aged them: it put a vacancy (neutral, and +2) or a proton at each O, or a hydride beside each metal atom, relaxed, undid that and relaxed again, and kept any form that was over 0.04 eV lower with no O–O or metal–metal bond. A wider search can still find lower ones. A sputtered or ALD film isn't made so, and its structure may differ.", "known_errors": "Against PySCF's r²SCAN with all electrons in 11 small molecules, the gradients at In, Ga and Zn were on average 10 to 12% too small with the usual potentials, and 2 to 4% with semicore ones, which free the next s and p shells. With either they were about 4% too small at O, and 3% too large at H. In four cells of amorphous InGaZnO₄, semicore potentials raised In's by 10%, Ga's by 9% and Zn's by 4%. No value here is corrected for that. In five defects' cells with the usual potentials, a cutoff of 600 eV or four k-points moved an element's in r²SCAN by under 1% on average. No larger cell was tried, and no second code has repeated a film.", "lab_check": "Against seven measured couplings of Zn, Ga and O in crystalline oxides and hydroxides, r²SCAN's median miss was 20%, which misses our bar of 15%, LAK's 20% and HSE06's 18%. r²SCAN's were 20 to 26% too small at three Ga, 43% at the one Zn, and up to 17% too large at three O. With semicore potentials, which we tried afterwards, its median miss was 18%. We found none at In or H, or in a film.", "series": "Quadrupole couplings: added H atoms in amorphous In–Ga–Zn oxide (In:Ga:Zn = 5:1:3)", "cell": {"name": "cell 5, site 160", "atoms_with_no_defect": "In40 Ga8 Zn24 O96", "side_Å": 12.97, "film's_density_g/cm³": 6.31}, "charge": "+1", "hydrogen_is": "a hydroxyl", "atoms_within_4_Å_of_the_defect_or_described_below,_by_their_numbers_in_this_cell,_xyz_in_Å": "H 168: 0.00 0.00 0.00; O 126: -0.17 -0.37 -0.91; O 112: -0.31 1.35 0.94; Ga 41: -0.39 -2.23 -0.96; In 14: -1.72 1.10 -1.36; Zn 63: -0.80 0.72 2.67; In 6: 1.53 2.23 1.16; In 3: 1.44 1.36 -2.33; O 152: -1.97 -2.43 0.06; O 153: 2.57 1.83 -0.68; O 147: 0.97 -2.28 2.10; O 82: 3.10 -0.99 -0.04; O 72: -0.35 2.32 -2.37; O 115: 1.01 -3.31 -0.59; O 160: -3.47 0.12 -0.61; O 85: 1.37 -0.37 -3.36; O 118: 2.66 0.87 2.40; Zn 69: -1.43 3.15 1.33; O 132: -2.23 3.06 -0.55; O 88: -0.74 -2.61 -2.73; O 134: -2.03 0.08 -3.28; In 32: 3.05 -1.52 1.95", "about_this_form": ["The film doesn't go back once this defect is undone, so its changes include a lasting rearrangement."], "nuclei": [{"nucleus": "²H of atom 168", "is": "a hydroxyl's H", "neighbours_(and_how_many_O_each_metal_has)": "nearest O at 0.990 and 1.67 Å; its O has Ga at 1.87 Å (4 O), In at 2.18 Å (5 O)", "C_Q_MHz": {"r²SCAN": 0.22, "LAK": 0.218, "HSE06": 0.221}, "η": {"r²SCAN": 0.04, "LAK": 0.04, "HSE06": 0.04}}, {"nucleus": "¹⁷O of atom 126", "is": "a hydroxyl's O", "neighbours_(and_how_many_O_each_metal_has)": "Ga at 1.87 Å (4 O), In at 2.18 Å (5 O); H at 0.990 Å", "from_the_defect_Å": 0.99, "in_the_perfect_film": "Ga at 1.85 Å (4 O), In at 2.15 Å (6 O), In at 2.20 Å (5 O)", "moved_from_there_Å": 0.32, "in_the_perfect_film_in_r²SCAN": {"C_Q_MHz": 4.33, "η": 0.51}, "C_Q_MHz": {"r²SCAN": 4.82, "LAK": 4.74, "HSE06": 4.95}, "η": {"r²SCAN": 0.77, "LAK": 0.87, "HSE06": 0.74}}, {"nucleus": "⁷¹Ga of atom 41", "is": "the most changed metal within 4 Å", "neighbours": "O at 1.80, 1.85, 1.87 and 1.89 Å; nearest metal Ga at 3.25 Å", "from_the_defect_Å": 2.45, "in_the_perfect_film": "O at 1.81, 1.85, 1.88 and 1.89 Å; nearest metal Ga at 3.30 Å", "moved_from_there_Å": 0.14, "in_the_perfect_film_in_r²SCAN": {"C_Q_MHz": -13.2, "η": 0.8}, "C_Q_MHz": {"r²SCAN": -15.5, "LAK": -15.5, "HSE06": -16.2}, "η": {"r²SCAN": 0.66, "LAK": 0.65, "HSE06": 0.64}}], "other_atoms_within_4_Å": {"columns": "the atom (and its neighbours), its distance from the defect in Å, C_Q in MHz in the perfect film in r²SCAN, the same here in r²SCAN, LAK and HSE06, and η here in r²SCAN", "rows": ["O 112 (InZn2, was In2Zn2) 1.67 2.59 2.41 2.34 2.49 0.91", "In 14 (5 O, was 6 O) 2.45 140 263 262 278 0.63", "Zn 63 (4 O) 2.87 -22.3 -28.0 -28.1 -29.4 0.55", "In 6 (5 O) 2.94 232 -296 -294 -316 0.34", "In 3 (4 O) 3.06 194 250 250 265 0.62", "O 152 (InGa2) 3.13 5.31 5.22 4.89 5.43 0.51", "O 153 (In4) 3.23 3.71 2.95 2.74 3.12 0.63", "O 147 (In3) 3.25 4.07 4.41 4.02 4.70 0.32", "O 82 (In3, was In4) 3.26 2.27 4.34 3.95 4.60 0.27", "O 72 (In2Zn, was In3Zn) 3.34 3.67 4.90 4.48 5.20 0.62", "O 115 (In2Ga) 3.51 5.27 4.96 4.71 5.16 0.68", "O 160 (In2GaZn) 3.53 3.41 -3.02 -2.87 -3.11 0.74", "O 85 (In2Zn) 3.65 5.70 5.72 5.21 6.01 0.59", "O 118 (In4) 3.68 3.78 3.52 3.36 3.67 0.39", "Zn 69 (5 O) 3.70 16.2 10.7 10.9 10.8 0.52", "O 132 (InZn3) 3.82 2.76 3.56 3.32 3.74 0.67", "O 88 (In2Ga, was In3Ga) 3.85 2.54 3.60 3.36 3.76 0.53", "O 134 (In4) 3.86 -0.84 1.13 1.06 1.20 0.48", "In 32 (6 O) 3.92 -225 -352 -350 -373 0.47"]}, "run_times": ["r²SCAN ground state, with core levels and field gradients, in VASP, 2 runs (168 to 169 atoms): 496 to 848 s each on 16 vCPUs (Intel Xeon).", "LAK ground state, with core levels and field gradients, in VASP (169 atoms): 590 s on 16 vCPUs (AMD EPYC).", "HSE06 ground state, with core levels and field gradients, in VASP (169 atoms): 2,202 s on 16 vCPUs (AMD EPYC)."]}